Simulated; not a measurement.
{"formula": "Sr9As4S15", "space_group": "R3m", "property": "relaxed structure and formation energy", "method": {"name": "r²SCAN+rVV10", "program": "dft", "known_error": "On compounds with a large volume per atom in our tests, it missed measured formation enthalpies by 0.06 eV per atom and volumes by 1.7% on average. Its competing phases and elements may have used any of our builds. Put on one zero, their energies agreed within 0.13 meV per atom in nine of ten, but about one magnetic run in fifty ended in another state."}, "notes": ["A learned potential took the relaxation's first steps, and DFT finished it. No distortion of lower symmetry was looked for, except any that an order of spins or orbitals brings, so the crystal may be unstable against one.", "The hull is built from a list of measured and predicted phases of these elements, in the same method. Most of those were relaxed by a learned potential and then loosely by DFT, which in a few left the potential's cell as it was.", "A label such as Sr1 counts that element's sites, in the structure's order.", "The formation energy is relative to fcc Sr (ferromagnetic in r²SCAN+rVV10, unlike the real metal; the moments lower that metal by about 8 meV per Sr atom), grey As and orthorhombic S₈.", "Our list of phases has no other structure of this formula, so none was compared.", "The gap in r²SCAN+rVV10 is typically 20 to 30% too narrow, by our tests."], "structure": {"cell": {"a": 18.093, "c": 7.6}, "sites": [["Sr", "9b", 0.0844, 0.9156, 0], ["Sr", "18c", 0.1065, 0.4221, 0.1534], ["As", "3a", 0, 0, 0.5822], ["As", "9b", 0.1923, 0.8077, 0.7145], ["S", "9b", 0.146, 0.854, 0.3019], ["S", "9b", 0.2522, 0.7478, 0.891], ["S", "9b", 0.2694, 0.7306, 0.3888], ["S", "18c", 0.0264, 0.4197, 0.5011]], "relaxed_in": "r²SCAN+rVV10", "before_relaxation": {"source": "a guess, made by putting other elements into another crystal's structure, and relaxing or resizing it with learned potentials", "space_group": "R3m", "cell": {"a": 18.207, "c": 7.653}, "sites": [["Sr", "9b", 0.0846, 0.9154, 0], ["Sr", "18c", 0.1061, 0.4221, 0.1535], ["As", "3a", 0, 0, 0.5796], ["As", "9b", 0.1916, 0.8084, 0.716], ["S", "9b", 0.1462, 0.8538, 0.2991], ["S", "9b", 0.2516, 0.7484, 0.8868], ["S", "9b", 0.2697, 0.7303, 0.3845], ["S", "18c", 0.0264, 0.4196, 0.501]]}}, "values": {"formation_energy_eV_per_atom": -1.683, "energy_above_hull_meV_per_atom": 0, "cohesive_energy_eV_per_atom": 4.39, "band_gap_eV": 2.2, "gap_is_direct": false, "least_direct_gap_eV": 2.41, "density_g_per_cm3": 3.63, "volume_Å3_per_atom": 25.65, "magnetic_order": "none", "dimensions_of_bonding": 3, "is_polar": true, "nearest_neighbours_Å": {"As–S": 2.27, "Sr–S": 2.94}, "neighbours": {"Sr1": "7 S at 3.00 to 3.19 Å", "Sr2": "7 S at 2.94 to 3.18 Å", "As1 and As2": "3 S at 2.27 to 2.31 Å [AsS₃ trigonal pyramid]", "S1": "5 Sr (2 at 2.94 and 3 at 3.00 Å)", "S2, S3 and S4": "1 As at 2.27 to 2.31 Å and 4 Sr at 3.00 to 3.19 Å"}, "shortest_distances_of_other_pairs_Å": {"Sr–Sr": 3.78}, "lowest_mixture_of_other_formulas": [{"formula": "Sr2As2S5", "space_group": "Pca2_1", "share_of_atoms": 0.643, "formation_energy_eV_per_atom": -1.235, "structure_is_by_analogy": true}, {"formula": "SrS", "space_group": "Fm-3m", "share_of_atoms": 0.357, "formation_energy_eV_per_atom": -2.489, "structure_is_from": "the Materials Project"}], "energy_above_that_mixture_meV_per_atom": 0}, "notes_on_the_results": {"notes": ["Through its 7 S, Sr1 shares edges with 8 Sr and 2 As, and corners with 6 Sr and 2 As. Through its 7 S, Sr2 shares faces with 3 Sr, edges with 3 Sr and 1 As, and corners with 8 Sr and 3 As. Through its 3 S, each As shares edges with 3 Sr, and corners with 6 Sr.", "The relaxed crystal is itself among the listed phases, one built by analogy with a form of Pb₉As₄S₁₅.", "No moments survive from a start with parallel spins.", "The band gap is indirect, from the zone-boundary point k = (0, 1, 0.5) to the zone-boundary point k = (0.5, 0.5, 0). The least direct gap lies at the zone-boundary point k = (0.5, 0.5, 0). Here k is in the reciprocal axes of the conventional cell."]}, "run_times": {"relaxation_and_ground_state": ["The learned potential PET-MAD, first guess at the structure, which DFT may not use (28 atoms): 13 s on 4 vCPUs (Intel Xeon).", "r²SCAN+rVV10 single point, 2 runs (28 atoms): 19 s (80 k-points) and 23 s (3×3×3 k-mesh, spin-polarised) on 16 vCPUs (AMD EPYC).", "r²SCAN+rVV10 relaxation (28 atoms, 3×3×3 k-mesh, 5 steps): 19 s on 16 vCPUs (AMD EPYC).", "r²SCAN+rVV10 single point with band energies, 2 runs (28 atoms, 3×3×3 k-mesh): 20 s (bands at 22 k-points) and 29 s (bands at 29 k-points) on 16 vCPUs (AMD EPYC).", "Together these used 30 vCPU-minutes."]}}